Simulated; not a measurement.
{"formula": "HoCo2Ge2", "space_group": "I4/mmm", "property": "Bader charges", "method": {"name": "r²SCAN, with Bader's analysis of the density", "program": "our DFT code", "known_error": "In our tests on ten compounds of lanthanides with 4f in the core, our DFT code's charge on the lanthanide was 0.03 to 0.08 e higher than VASP's, and no other element's differed by more."}, "notes": ["A Bader charge is not an oxidation state: in a salt it's usually smaller, and in an alloy it also counts how the atoms share the space.", "Our own script averages the atoms' charges, and gives any maximum of the density on a bond between two like atoms of a non-metal or metalloid to those atoms.", "Electrons between the atoms, as in an electride, count as an atom's unless the density has a maximum there.", "The remaining notes are on the crystal's structure and ground state.", "Ho is calculated as trivalent, with its 4f electrons held in the core, so their moment and levels are left out. Its PAW file is pslibrary's, regenerated with an added f projector that was set by agreement with VASP.", "r²SCAN can give a metal moments that are too large, or that the real one lacks, and can choose the wrong order."], "caution": "The crystal's structure or ground state is in some doubt; see the notes after the results.", "values": {"mean_charges_e": {"Ho": 1.65, "Co": -0.29, "Ge": -0.54}, "mean_basin_volumes_Å3": {"Ho": 15.7, "Co": 13.5, "Ge": 17.6}}, "structure": {"cell": {"a": 3.984, "c": 9.814}, "sites": [["Ho", "2a", 0, 0, 0], ["Co", "4d", 0, 0.5, 0.25], ["Ge", "4e", 0, 0, 0.3703]], "relaxed_in": "r²SCAN", "starting_structure": "a calculated one from the Materials Project"}, "ground_state": {"method": "r²SCAN", "program": "our DFT code", "energy_above_hull_meV_per_atom": 0, "magnetic_order_without_4f_moments": "antiferromagnetic"}, "notes_on_the_results": {"notes": ["The remaining notes are on the crystal's structure and ground state.", "In its magnetic order, a distortion strains the crystal by up to 1.1%, which is averaged out in the structure that is given."]}, "run_times": {"this_property": ["Our DFT code, r²SCAN single point with Bader charges (10 atoms, 600 k-points, spin-polarised): 48 s on 16 vCPUs (AMD EPYC)."]}}